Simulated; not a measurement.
{"formula": "Ca3PdSn3Bi2", "space_group": "P-62m", "property": "Mössbauer parameters", "of": {"nucleus": "119Sn"}, "method": {"name": "r²SCAN+rVV10", "program": "dft", "known_error": "In our tests its isomer shifts missed 27 measured ones by 0.12 mm/s on average, and its splittings were typically a quarter off, and too large for tin(II)."}, "notes": ["The parameters are for atoms at rest. Velocities are for the γ ray of 23.87 keV. The splitting has the sign of eQVzz, for the excited level's tabulated quadrupole moment Q of −132 mb (Stone, IAEA, INDC(NDS)-0833, 2021).", "The isomer shift is against CaSnO₃ or SnO₂, from the density at the nucleus by a straight line that is fitted to the measured shifts of 27 sites. How well it ranks similar crystals hasn't been tested.", "Spin–orbit coupling is left out, which can move the gradients at and beside Sn and Bi. In our tests it moved some heavy elements' by next to nothing, and Bi's in Bi₂Se₃ by over half."], "structure": {"cell": {"a": 8.045, "c": 4.402}, "sites": [["Ca", "3f", 0.3852, 0, 0], ["Pd", "1a", 0, 0, 0], ["Sn", "3g", 0.7758, 0, 0.5], ["Bi", "2d", "1/3", "2/3", 0.5]], "relaxed_in": "r²SCAN+rVV10", "starting_structure": "a calculated one from the Alexandria database"}, "values": {"sites": {"Sn": {"isomer_shift_mm_per_s": 2.35, "quadrupole_splitting_mm_per_s": 1.25, "Vzz_1e21_V_per_m2": -14.5, "asymmetry": 0.47, "Vzz_axis": "along c"}}}, "ground_state": {"method": "r²SCAN+rVV10", "program": "dft", "energy_above_hull_meV_per_atom": 57, "magnetic_order": "none"}, "notes_on_the_results": {"notes": ["By Löwdin's projections, Sn's valence shell holds 1.55 s and 2.75 p electrons, of which the p orbital along the axis of Vzz holds 1.09 electrons, and the two across it 0.83 each on average. These counts move charge from anions to cations, so they compare only between sites with like neighbours, and to about 0.03 electron. In our tests such counts followed large changes of a gradient, but not always those of about 10%. In a few test crystals an s electron was worth about +3.6 mm/s of shift, and a p electron −0.4."]}, "run_times": {"this_property": ["r²SCAN+rVV10 single point with electric field gradients, 2 runs (9 atoms): 17 s (960 k-points) and 26 s (1,900 k-points) on 16 vCPUs (AMD EPYC).", "r²SCAN+rVV10 single point (9 atoms, 396 k-points): 45 s on 4 vCPUs (AMD EPYC).", "Together these used 14 vCPU-minutes."]}}